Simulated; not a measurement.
{"formula": "TiPd", "space_group": "Pmma", "property": "relaxed structure and ground state", "method": {"name": "PBEsol", "program": "dft", "in_general": "The crystal is relaxed with density functional theory in a plane-wave PAW code, using PBEsol, a GGA functional, with spin. DFT starts from a learned potential's guess (PET-MAD or PET-OMat) where that lies near the starting structure, and from the starting structure too where the guess goes far. A few collinear magnetic orders are tried wherever a moment survives, and the relaxation keeps the starting symmetry unless such an order lowers it. All this is at 0 K, for perfectly ordered crystals, without zero-point energy, spin–orbit coupling, a Hubbard U or long-range dispersion forces."}, "values": {"volume_Å3_per_atom": 15.09, "density_g_per_cm3": 8.49, "formation_energy_eV_per_atom": -0.566, "band_gap_eV": 0.0, "magnetic_order": "none"}, "structure": {"cell": {"a": 4.529, "b": 2.755, "c": 4.838}, "sites": [["Ti", "2e", 0.25, 0, 0.2012], ["Pd", "2f", 0.25, 0.5, 0.6865]], "relaxed_in": "PBEsol", "starting_structure": "a calculated one from the Materials Project", "before_relaxation": {"space_group": "Pmma", "cell": {"a": 4.57, "b": 2.775, "c": 4.876}, "sites": [["Ti", "2e", 0.25, 0, 0.2025], ["Pd", "2f", 0.25, 0.5, 0.6866]]}}, "notes_on_the_results": {"notes": ["Relaxed TiPd: space group Pmma, 4 atoms in the primitive cell, 15.09 Å³ per atom, 8.49 g/cm³", "Neighbours: Ti has 8 Pd (4 at 2.71, 2 at 2.72 and 2 at 2.85 Å) and 4 Ti (2 at 2.75 and 2 at 2.99 Å) [anticuboctahedron]. Pd has 8 Ti (4 at 2.71, 2 at 2.72 and 2 at 2.85 Å) and 4 Pd (2 at 2.75 and 2 at 2.90 Å) [anticuboctahedron].", "Formation energy: −0.566 eV per atom, from ω-Ti (space group P6/mmm; PBEsol puts this form 14 meV per atom lower than hcp Ti) and fcc Pd (space group Fm-3m).", "Magnetism: no moments. No lower state came from starting with parallel or opposed spins.", "Band gap (PBEsol): none, so it is a metal. The density of states at the Fermi level, averaged over about 0.1 eV, is 1.13 per eV per atom."]}, "run_times": {"this_calculation": ["PBEsol single point, 17 runs: from 4 s (4 atoms, 512 k-points, light settings) to 25 s (8 atoms, 264 k-points, spin-polarised, light settings) on 4 vCPUs, summing to 3.8 min.", "PBEsol relaxation (4 atoms, 600 k-points, 6 steps): 11 s on 4 vCPUs (Intel Xeon).", "PBEsol relaxation (4 atoms, 3,400 k-points, 5 steps): 9 s on 16 vCPUs (AMD EPYC).", "PBEsol single point with band energies (4 atoms, 672 k-points, bands at 576 k-points): 24 s on 4 vCPUs (Intel Xeon).", "Together these used 20 vCPU-minutes."]}}